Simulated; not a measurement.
{"formula": "In2Te3", "space_group": "Imm2", "property": "surface energy and band edges", "of": {"face": "(1 3 0)", "termination": "In, with Te at 1.33 Å beneath it as cut"}, "method": {"name": "r²SCAN+rVV10 on a slab, with HSE06 for the band edges that are marked so", "program": "dft", "known_error": "In our tests on ten faces, ionisation energies were on average 0.4 eV off in HSE06 and 0.8 in r²SCAN, and up to 1.1 and 1.7 too low (MgO), and seven faces' affinities 0.3 and 0.4 eV off on average, and up to 0.9 and 1.2; the surface energy is untested."}, "notes": ["The cut parts a slightly buckled plane of atoms, and a face that ends in the whole plane can have very different values.", "The cut breaks 6.9 In–Te (2.83 to 2.85 Å) bonds per nm², for the two new faces together.", "The slab is bare and stoichiometric. A learned potential (PET-OMat) chose its cut and starting positions, from which r²SCAN+rVV10 relaxed it, with its middle held. A reconstruction may have been missed.", "The values leave out spin–orbit coupling.", "The remaining notes are on the crystal's structure and ground state.", "Without spin–orbit coupling, a narrow gap in r²SCAN+rVV10 of a compound of Sb, Te, Hg or Tl can be too wide as well as too narrow."], "caution": "Some of these results are doubtful; see the notes after them.", "values": {"surface_energy_J_per_m2": 0.37, "ionisation_energy_eV": 5.42, "electron_affinity_eV": 4.86, "ionisation_energy_hse06_eV": 5.69, "electron_affinity_hse06_eV": 4.77, "gap_at_face_eV": 0.56, "tensile_surface_stress_averaged_over_directions_N_per_m": -0.2, "outer_atoms_move_out_from_slab_middle_A": {"In": -2.05}}, "structure": {"cell": {"a": 4.377, "b": 13.178, "c": 6.247}, "sites": [["In", "4d", 0, 0.16, 0], ["Te", "2a", 0, 0, 0.2784], ["Te", "4d", 0, 0.3502, 0.2085]], "relaxed_in": "r²SCAN+rVV10", "starting_structure": "a calculated one from the Materials Project", "slab": {"atoms": 35, "thickness_A": 21.7, "surface_cell": {"a": 6.25, "b": 9.81, "gamma": 108.6}}}, "ground_state": {"method": "r²SCAN+rVV10", "program": "dft", "energy_above_hull_meV_per_atom": 9, "magnetic_order": "none"}, "notes_on_the_results": {"notes": ["Relaxing forms new In–Te bonds of 2.88 Å in place of severed ones.", "It moves In atoms by up to 2.2 Å, so the values are of a face that has rearranged, and may no longer end as it was cut.", "The remaining notes are on the crystal's structure and ground state.", "The crystal lies 9 meV per atom above another structure of this formula, one from our own calculations in space group Cc."]}, "run_times": {"this_property": ["The learned potential PET-OMat, first guess at the structure, which DFT may not use (5 atoms): 11 s on 4 vCPUs (AMD EPYC).", "The learned potential PET-OMat, screening and relaxations of candidate slabs, 3 runs (at most 128 atoms): from 33 s (1 face) to 3.7 min (14 faces) on 16 vCPUs, summing to 5.0 min.", "r²SCAN+rVV10 relaxation in a fixed cell, 8 runs (cell with vacuum): from 20 s (10 atoms, 24 k-points, 6 steps) to 61 s (30 atoms, 12 k-points, 8 steps) on 16 vCPUs (AMD EPYC), summing to 5.2 min.", "r²SCAN+rVV10 single point, 8 runs: from 13 s (10 atoms, 126 k-points) to 39 s (35 atoms, 15 k-points, cell with vacuum) on 16 vCPUs (AMD EPYC), summing to 3.1 min.", "r²SCAN+rVV10 single point, 8 runs: from 10 s (10 atoms, 12 k-points, cell with vacuum) to 27 s (20 atoms, 8 k-points, cell with vacuum) on 4 vCPUs (AMD EPYC), summing to 2.5 min.", "r²SCAN+rVV10 single point with band energies, 4 runs (cell with vacuum): from 22 s (15 atoms, 35 k-points, bands at 26 k-points) to 72 s (30 atoms, 21 k-points, bands at 21 k-points) on 16 vCPUs (AMD EPYC), summing to 3.6 min.", "r²SCAN+rVV10 single point with band energies, 2 runs (5 atoms, bands at 1 k-point): 7 s (72 k-points) and 8 s (135 k-points) on 4 vCPUs (AMD EPYC).", "HSE06 single point with band energies (5 atoms, 72 k-points, bands at 3 k-points): 24 s on 16 vCPUs (AMD EPYC).", "HSE06 single point, 4 runs (cell with vacuum): from 15 s (10 atoms, 12 k-points) to 2.3 min (25 atoms, 9 k-points) on 16 vCPUs, summing to 4.2 min.", "Together these used 5.9 vCPU-hours.", "These runs were for 4 cuts of its faces together."]}}